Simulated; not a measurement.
{"formula": "GdMoO4Cl", "space_group": "C2/m", "property": "infrared spectrum", "method": {"name": "r²SCAN, from the harmonic vibrations at Γ and the Born charges, with those charges from Berry phases, and with the electronic permittivity in HSE06", "program": "dft", "known_error": "In our tests of r²SCAN on 200 measured infrared and Raman lines of 41 crystals, half of the frequencies were within 1.6% and nine in ten within 7%, soft ones worst, but no intensity was compared with a measurement; none of those tests was on a magnet."}, "notes": ["In our tests HSE06's electronic permittivity was 5% below the measured one in MnO, and 7 to 25% below PBEsol+U's in four oxides.", "By symmetry, the optical modes are 13Ag + 8Bg, seen in Raman spectra alone; and 7Au + 11Bu, seen in infrared spectra alone.", "Only a few kinds of bond are examined in naming a mode's motion, so it may also stretch others.", "The lines are at their harmonic, transverse frequencies. Stability away from Γ wasn't calculated. Intensities are areas, averaged over directions and for a mole of the formula as it's written. A relative one has the largest as 100, and is null where symmetry forbids the line. Brackets give the direction of the field that is absorbed. Only the main shares of the kinetic energy are given.", "The remaining notes are on the crystal's structure and ground state.", "In a wide-gap oxide of Ti, V, Nb, Ta, Mo or W, the gap in r²SCAN is typically 0 to 15% below the measured edge of absorption, by our tests.", "r²SCAN can choose the wrong magnetic order, or give one to a crystal that really has none."], "caution": "Some of these results are doubtful; see the notes after them.", "values": {"infrared_active_lines": 18, "strongest_line_cm-1": 765, "its_intensity_km_per_mol": 1533, "total_intensity_km_per_mol": 5579, "highest_polar_longitudinal_frequency_cm-1": 1000, "lines": [{"frequency_cm-1": 53, "symmetry": "Bg", "relative_intensity": null, "raman_active": true, "kinetic_energy": "Cl 81%"}, {"frequency_cm-1": 71, "symmetry": "Au (∥ b)", "relative_intensity": 0, "raman_active": false, "kinetic_energy": "Cl 69%, O 22%"}, {"frequency_cm-1": 83, "symmetry": "Bg", "relative_intensity": null, "raman_active": true, "kinetic_energy": "Mo 37%, O 35%, Gd 20%", "motion": "shifts MoO₄ groups"}, {"frequency_cm-1": 88, "symmetry": "Ag", "relative_intensity": null, "raman_active": true, "kinetic_energy": "Gd 69%, O 16%"}, {"frequency_cm-1": 101, "symmetry": "Ag", "relative_intensity": null, "raman_active": true, "kinetic_energy": "O 61%, Mo 20%"}, {"frequency_cm-1": 109, "symmetry": "Bg", "relative_intensity": null, "raman_active": true, "kinetic_energy": "O 48%, Gd 45%"}, {"frequency_cm-1": 117, "symmetry": "Ag", "relative_intensity": null, "raman_active": true, "kinetic_energy": "Gd 60%, O 21%"}, {"frequency_cm-1": 123, "symmetry": "Au (∥ b)", "relative_intensity": 0, "raman_active": false, "kinetic_energy": "O 89%", "motion": "turns MoO₄ groups"}, {"frequency_cm-1": 131, "symmetry": "Bu (⊥ b)", "relative_intensity": 4, "raman_active": false, "kinetic_energy": "Cl 41%, O 23%, Mo 22%"}, {"frequency_cm-1": 141, "symmetry": "Au (∥ b)", "relative_intensity": 8, "raman_active": false, "kinetic_energy": "Gd 41%, O 35%, Mo 17%"}, {"frequency_cm-1": 152, "symmetry": "Bu (⊥ b)", "relative_intensity": 17, "raman_active": false, "kinetic_energy": "Gd 52%, Mo 25%, O 20%"}, {"frequency_cm-1": 158, "symmetry": "Ag", "relative_intensity": null, "raman_active": true, "kinetic_energy": "Mo 36%, Gd 33%, O 26%", "motion": "shifts MoO₄ groups"}, {"frequency_cm-1": 174, "symmetry": "Ag", "relative_intensity": null, "raman_active": true, "kinetic_energy": "Mo 50%, O 38%", "motion": "shifts MoO₄ groups"}, {"frequency_cm-1": 175, "symmetry": "Bg", "relative_intensity": null, "raman_active": true, "kinetic_energy": "O 91%", "motion": "turns MoO₄ groups"}, {"frequency_cm-1": 179, "symmetry": "Bu (⊥ b)", "relative_intensity": 15, "raman_active": false, "kinetic_energy": "Cl 45%, Gd 34%, O 16%"}, {"frequency_cm-1": 209, "symmetry": "Ag", "relative_intensity": null, "raman_active": true, "kinetic_energy": "Cl 76%"}, {"frequency_cm-1": 215, "symmetry": "Bu (⊥ b)", "relative_intensity": 7, "raman_active": false, "kinetic_energy": "Cl 75%"}, {"frequency_cm-1": 216, "symmetry": "Bu (⊥ b)", "relative_intensity": 1, "raman_active": false, "kinetic_energy": "O 83%", "motion": "turns MoO₄ groups"}, {"frequency_cm-1": 216, "symmetry": "Bg", "relative_intensity": null, "raman_active": true, "kinetic_energy": "O 49%, Mo 30%, Gd 20%", "motion": "stretches Gd–O"}, {"frequency_cm-1": 225, "symmetry": "Au (∥ b)", "relative_intensity": 5, "raman_active": false, "kinetic_energy": "O 73%", "motion": "turns MoO₄ groups"}, {"frequency_cm-1": 231, "symmetry": "Ag", "relative_intensity": null, "raman_active": true, "kinetic_energy": "Cl 90%"}, {"frequency_cm-1": 269, "symmetry": "Au (∥ b)", "relative_intensity": 0, "raman_active": false, "kinetic_energy": "O 87%", "motion": "bends MoO₄ groups"}, {"frequency_cm-1": 286, "symmetry": "Bu (⊥ b)", "relative_intensity": 2, "raman_active": false, "kinetic_energy": "O 87%", "motion": "bends MoO₄ groups"}, {"frequency_cm-1": 292, "symmetry": "Bg", "relative_intensity": null, "raman_active": true, "kinetic_energy": "O 96%", "motion": "bends MoO₄ groups"}, {"frequency_cm-1": 306, "symmetry": "Ag", "relative_intensity": null, "raman_active": true, "kinetic_energy": "O 87%", "motion": "bends MoO₄ groups"}, {"frequency_cm-1": 322, "symmetry": "Au (∥ b)", "relative_intensity": 0, "raman_active": false, "kinetic_energy": "O 97%", "motion": "bends MoO₄ groups"}, {"frequency_cm-1": 329, "symmetry": "Bg", "relative_intensity": null, "raman_active": true, "kinetic_energy": "O 92%", "motion": "bends MoO₄ groups"}, {"frequency_cm-1": 335, "symmetry": "Bu (⊥ b)", "relative_intensity": 2, "raman_active": false, "kinetic_energy": "O 84%", "motion": "bends MoO₄ groups"}, {"frequency_cm-1": 353, "symmetry": "Ag", "relative_intensity": null, "raman_active": true, "kinetic_energy": "O 95%", "motion": "bends MoO₄ groups"}, {"frequency_cm-1": 392, "symmetry": "Ag", "relative_intensity": null, "raman_active": true, "kinetic_energy": "O 85%", "motion": "bends MoO₄ groups"}, {"frequency_cm-1": 396, "symmetry": "Bu (⊥ b)", "relative_intensity": 6, "raman_active": false, "kinetic_energy": "O 80%, Mo 16%", "motion": "bends MoO₄ groups"}, {"frequency_cm-1": 765, "symmetry": "Au (∥ b)", "relative_intensity": 100, "raman_active": false, "kinetic_energy": "O 79%, Mo 21%", "motion": "stretches Mo–O antisymmetrically"}, {"frequency_cm-1": 809, "symmetry": "Bg", "relative_intensity": null, "raman_active": true, "kinetic_energy": "O 82%, Mo 18%", "motion": "stretches Mo–O antisymmetrically"}, {"frequency_cm-1": 818, "symmetry": "Bu (⊥ b)", "relative_intensity": 88, "raman_active": false, "kinetic_energy": "O 80%, Mo 20%", "motion": "stretches Mo–O antisymmetrically"}, {"frequency_cm-1": 831, "symmetry": "Ag", "relative_intensity": null, "raman_active": true, "kinetic_energy": "O 80%, Mo 19%", "motion": "stretches Mo–O antisymmetrically"}, {"frequency_cm-1": 862, "symmetry": "Ag", "relative_intensity": null, "raman_active": true, "kinetic_energy": "O 78%, Mo 22%", "motion": "stretches Mo–O antisymmetrically"}, {"frequency_cm-1": 902, "symmetry": "Bu (⊥ b)", "relative_intensity": 98, "raman_active": false, "kinetic_energy": "O 82%, Mo 17%", "motion": "stretches Mo–O antisymmetrically"}, {"frequency_cm-1": 957, "symmetry": "Bu (⊥ b)", "relative_intensity": 10, "raman_active": false, "kinetic_energy": "O 99%", "motion": "stretches Mo–O symmetrically"}, {"frequency_cm-1": 962, "symmetry": "Ag", "relative_intensity": null, "raman_active": true, "kinetic_energy": "O 99%", "motion": "stretches Mo–O symmetrically"}]}, "structure": {"cell": {"a": 10.321, "b": 7.327, "c": 6.891, "beta": 107.05}, "sites": [["Gd", "4i", 0.2225, 0, 0.113], ["Mo", "4i", 0.3627, 0, 0.7324], ["O", "4i", 0.2951, 0, 0.4693], ["O", "4i", 0.4602, 0, 0.203], ["O", "8j", 0.1978, 0.3124, 0.1526], ["Cl", "4i", 0.0105, 0, 0.7632]], "relaxed_in": "r²SCAN", "starting_structure": "a calculated one from the Materials Project"}, "ground_state": {"method": "r²SCAN", "program": "dft", "energy_above_hull_meV_per_atom": 0, "magnetic_order": "antiferromagnetic", "kind_of_order_is_decided_in_this_method": false}, "notes_on_the_results": {"notes": ["The second strongest line, at 902 cm⁻¹, is 98% as strong as the strongest, so a small error could make them change places.", "The Born charges, as means over directions and each element's atoms, are 4.62 for Gd, 4.39 for Mo, −1.95 for O and −1.21 for Cl. A line's dipole needn't follow from the mean Born charges, since their principal values run from −4.24 to −0.64 for O and from −1.82 to −0.73 for Cl.", "The remaining notes are on the crystal's structure and ground state.", "The magnetic order is undecided, since the lowest states are too close to rank with confidence.", "The gap depends on the order: in r²SCAN and on the same k-points, another state, with a net moment of 7.0 μB per formula unit, has a gap that is 0.07 eV narrower."]}, "run_times": {"this_property": ["r²SCAN finite-difference Γ-point phonons with their ground state (14 atoms, 48 k-points, spin-polarised): 6.1 min on 16 vCPUs (AMD EPYC).", "r²SCAN single point with Berry-phase polarisation, 11 runs (14 atoms, 4×4×4 k-mesh, spin-polarised): 35 to 39 s each on 4 vCPUs (AMD EPYC), summing to 6.7 min.", "r²SCAN single point with Berry-phase polarisation, 16 runs (14 atoms, 4×4×4 k-mesh, spin-polarised): 13 to 19 s each on 16 vCPUs (AMD EPYC), summing to 4.3 min.", "HSE06 single point (14 atoms, 12 k-points, spin-polarised): 34 s on 16 vCPUs (AMD EPYC).", "HSE06 DFPT permittivity and Born charges with their ground state (14 atoms, 12 k-points, further k-points of its own for the field's response, spin-polarised): 7.1 min on 16 vCPUs (AMD EPYC).", "Together these used 5.3 vCPU-hours."]}}